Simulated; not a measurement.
{"formula": "Ta6NbAl", "space_group": "Cmmm", "property": "optical response and colour of a metal", "method": {"name": "r²SCAN", "program": "dft", "known_error": "In our tests on 21 metals, its reflectance near 633 nm missed the measured one by 4 percentage points in the median, but by 19 to 28 in copper, TiN and AuAl₂, and in an earlier test by 38 in VN."}, "notes": ["The spectrum is that of independent particles, without local fields or spin–orbit coupling. The free electrons' damping isn't calculated, but taken as 0.1 eV. The transitions between bands are smeared by 0.1 eV, and their lifetimes, which would smooth peaks and dips, are left out.", "A reflectance is a flat surface's at normal incidence, and the colour is that of its mirror reflection in daylight. They and ε are means over polarisations. The film is free-standing and has that mean ε, and the sunlight is AM1.5G. The sphere is far smaller than the wavelength, and a value for a range is a mean over photon energy. The dip is the lowest clear local minimum from 390 to 750 nm, and its place is only rough.", "The lowest plasmon is taken as the first energy at which ε₁ rises through zero with an ε₂ under 2, or under 5 if that zero is sharp. The strongest peak of energy loss can lie far higher. Over 8 eV ε₁ often grazes zero, so the plasmon can be many eV wide, and another zero could have counted. Its energy hasn't been tested against measurement."], "structure": {"cell": {"a": 6.593, "b": 9.283, "c": 4.622}, "sites": [["Ta", "4e", 0.25, 0.25, 0], ["Ta", "4h", 0.2316, 0, 0.5], ["Ta", "4j", 0, 0.2609, 0.5], ["Nb", "2a", 0, 0, 0], ["Al", "2b", 0.5, 0, 0]], "relaxed_in": "r²SCAN", "starting_structure": "a calculated one from the Alexandria database"}, "values": {"unscreened_plasma_energy_of_free_electrons_eV": 3.84, "least_unscreened_plasma_energy_over_polarisations_eV": 3.2, "polarisation_of_plasmon_and_onset": "along a", "lowest_plasmon_eV": 21.55, "interband_onset_eV": null, "reflectance_percent": {"450 nm": 49, "550 nm": 58, "633 nm": 63, "650 nm": 64}, "permittivity_at_633_nm": {"ε1": -7.3, "ε2": 22}, "dip_in_reflectance": {"wavelength_nm": 400, "reflectance_percent": 46}, "interband_ε2": {"0.5 eV": 128, "0.75 eV": 72, "1 eV": 46, "1.25 eV": 41, "1.5 eV": 38, "2 eV": 22, "3 eV": 14, "5 eV": 13}, "plasmonic_quality_−ε1/ε2_at_633_nm": 0.33, "colour_CIELAB": {"L*": 81, "a*": 0, "b*": 8, "C*": 8}, "sunlight_absorbed_by_an_opaque_piece_percent": 36, "daylight_through_a_10_nm_film_percent": 22, "width_of_hyperbolic_range_eV": 0.0, "absorption_of_a_small_sphere_in_water_um2_per_um3": {"400 to 700 nm": 15, "700 to 1350 nm": 3.6}, "mean_interband_ε2_from_800_to_2500_nm": 59}, "ground_state": {"method": "r²SCAN", "program": "dft", "energy_above_hull_meV_per_atom": 61, "magnetic_order": "none"}, "notes_on_the_results": {"notes": ["The free electrons' plasma energy is 3.84 eV (4.6 along a, 3.6 along b and 3.2 along c). The plasmon is given for light polarised along a, where the crystal conducts best. That polarisation's ε₁ first rises through zero at 2.60 eV, but with an ε₂ of 14 that is too damped to count as a plasmon. The lowest zero that is sharp, or has little loss, is the plasmon at 21.55 eV.", "For light polarised along a, the ε₂ of the transitions between bands is already over 1 at 0.3 eV, the lowest energy that is looked at, so no onset is given. A clear window, in which it stays under 1 just above the plasmon, is looked for only where the plasmon lies under 5 eV.", "At 633 nm, depending on the polarisation, it reflects 64% along a, 62% along b and 61% along c, a contrast of 3 points.", "The absorption of a small sphere of it in water has no strong, clear peak between 0.5 and 5 eV, but rises to 40 μm² per μm³ by 5 eV. The sphere's plasmon needs ε₁ near −3.5 and a small ε₂.", "From 2.61 eV to 2.95 eV, ε₁ is negative for one polarisation and positive for another, and that is the widest of several such stretches. But to count as hyperbolic it has to be larger in size than ε₂ in both, and no such range is 0.05 eV wide. Within that stretch it comes nearest at 2.75 eV, where ε is 1.4 + 14i along a, −1.5 + 14i along b and −0.92 + 16i along c.", "The remaining notes are on the crystal's structure and ground state.", "Another structure of this formula, one from our own calculations in space group I2_12_12_1, lies 60 meV per atom below the crystal."]}, "run_times": {"this_property": ["r²SCAN single point with independent-particle optics (8 atoms, 420 k-points, 210-point k-mesh for the optics, 126 bands, k·p interpolation between the k-points): 85 s on 4 vCPUs (AMD EPYC)."]}}